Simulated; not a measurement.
{"formula": "PbCd2O4", "space_group": "Pbam", "property": "Bader charges", "method": {"name": "r²SCAN, with Bader's analysis of the density", "program": "our DFT code", "known_error": "In our tests on over 100 crystals, our DFT code's and VASP's mean charges of an element differed by 0.01 e in the median, and by about 0.3 e at most, in perchlorates, where our DFT code's match a calculation with all the electrons."}, "notes": ["A Bader charge is not an oxidation state: in a salt it's usually smaller, and in an alloy it also counts how the atoms share the space.", "Our own script averages the atoms' charges, and gives any maximum of the density on a bond between two like atoms of a non-metal or metalloid to those atoms.", "The values leave out spin–orbit coupling.", "The remaining notes are on the crystal's structure and ground state.", "The gap of an oxide of Zn, Cd, In or tetravalent Sn in r²SCAN is often half the real one."], "values": {"mean_charges_e": {"Pb": 2.09, "Cd": 1.3, "O": -1.17}, "mean_basin_volumes_Å3": {"Pb": 13.7, "Cd": 14.5, "O": 12.8}}, "structure": {"cell": {"a": 5.69, "b": 9.955, "c": 3.314}, "sites": [["Pb", "2a", 0, 0, 0], ["Cd", "4h", 0.0641, 0.3228, 0.5], ["O", "4g", 0.1395, 0.7988, 0], ["O", "4h", 0.2477, 0.038, 0.5]], "relaxed_in": "r²SCAN", "starting_structure": "a calculated one from the Materials Project"}, "ground_state": {"method": "r²SCAN", "program": "our DFT code", "energy_above_hull_meV_per_atom": 0, "magnetic_order": "none"}, "run_times": {"this_property": ["Our DFT code, r²SCAN single point with Bader charges (14 atoms, 210 k-points): 46 s on 4 vCPUs (Intel Xeon)."]}}